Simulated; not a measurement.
{"material": "amorphous SiO₂/largely crystalline HfO₂ with an oxide layer of 50% In and 50% Sn", "family": "dipole layers between amorphous silica and largely crystalline hafnia", "design": {"dopant": "Sn", "codopant": "In", "share": 50}, "added_cations_1e14_per_cm2": {"In": 3.63, "Sn": 3.63}, "method": "Learned potentials made this structure. NEP89 quenched the two films, and PET-MAD relaxed them, and then, with every mass set to 25 u, melted the middle of the stack at 5000 K, held it at 3200 K for 4.5 ps, cooled it to 1400 K in 9 ps and then to 100 K, and relaxed it. r²SCAN at 500 eV (PAW, Γ point, dipole correction) then relaxed it for up to 12 steps, towards 0.12 eV/Å. Atoms tagged 0 stayed where the potentials put them, and those tagged 2 moved as one body. The undoped stacks' and crystalline oxides' values were calculated beforehand in the DFT code, with the same PAW files. A threshold shift is the vacuum step of a blank, which is the same stack with a layer of HfO₂, less this stack's.", "check_against_measurements": "This method missed its check: for six elements, differences between mean shifts were 0.32 V off, where 0.25 was allowed and predicting no change gives 0.44. That supports a large change's direction, and not its size. The other quantities are unchecked. No measured shift was compared for In. No measured shift was compared for Sn.", "limits": "There is no silicon channel, gate metal or fixed charge, and the layer was put at the interface by hand. The potentials have no explicit long-range electrostatics. PET-MAD's energies favour large dipoles more than r²SCAN's do, so it probably exaggerates differences between layers. The slab's free faces can set its gap. The melt's height is fixed by an assumed volume for each oxide, which the added thickness mostly repeats.", "note": "This is one small glass. Its step scatters from glass to glass by 0.6 to 1.2 V, depending on the layer, so only the mean of many is a prediction. A state's shares are as the DFT code divides it among the atoms, and another division would give other shares.", "zero_of_the_shifts": "The blank only adds HfO₂ to HfO₂, which should shift nothing, yet its vacuum step lies 0.26 ± 0.05 V from that of the stack with no layer, for an unknown cause. So the zero of these shifts is unsure by about that much, and those from the blank were mostly more negative than the measured ones. This layer's mean shift is negative from the blank and positive from the stack with no layer, so the calculation doesn't show which way it moves a threshold.", "threshold_shift_of_all_cells_V": {"mean": -0.106, "standard_error": 0.069, "cells": 125, "mean_from_the_stack_with_no_layer": 0.149}, "r2SCAN": {"vacuum_step_hafnia_less_silica_eV": -0.062, "slab_gap_eV": 2.738, "highest_filled_state_shares": {"Si": 0.0, "O": 0.95, "Hf": 0.04, "Sn": 0.0, "In": 0.0}, "lowest_empty_state_shares": {"Si": 0.04, "O": 0.55, "Hf": 0.03, "Sn": 0.14, "In": 0.24}, "threshold_shift_V": -0.334, "largest_force_left_eV_per_angstrom": 0.066, "dopants": {"In": {"effective_coordination_number": 5.13, "oxygen_bond_angstrom": 2.152, "share_of_its_oxygens_on_Si": 0.44, "share_of_its_oxygens_on_Hf": 0.72}, "Sn": {"effective_coordination_number": 5.1, "oxygen_bond_angstrom": 2.026, "share_of_its_oxygens_on_Si": 0.21, "share_of_its_oxygens_on_Hf": 0.79}}, "Si_O_Si_bridges": 39, "oxygens_on_one_Si": 18, "O_O_bonds": 0}, "structure_from_the_learned_potentials": {"cell_angstrom": [10.5, 10.5, 30.0], "elements": "Si O O Si Si Si Si O O Si Si O Si O O O O O O Si O O Si O O O O Si O Si O Si O O O O O O Si O O O Si O Si O Si Si O Si O Si Si O O Si O O O O O O O Si O Si O O O O O O O O O O Hf O O O O O O Hf Hf O Hf Hf Hf Hf O Hf O O Hf Hf Hf O O O O O O Hf Hf O O O O O O O Hf O O Hf O O O O O Hf O Hf O O O O O O O Hf O Hf O Hf Hf O O O Hf O Hf Hf Sn O In O In O In O O O Sn O O In O O Sn Sn O O O O", "tags": "1110011111001010100011011001101010001010101110000111001010011011011101011112112112111111121112112111212211211121221112212111221212211211211122111111111111111111111111", "positions_angstrom": [[6.501, 3.599, 16.549], [4.188, 4.283, 10.604], [2.469, 10.196, 11.626], [3.596, 3.694, 6.585], [5.059, 10.08, 8.405], [7.016, 4.704, 13.717], [1.802, 3.136, 15.216], [10.456, 1.485, 11.966], [3.54, 1.064, 17.9], [0.248, 1.755, 13.52], [6.963, 6.134, 8.173], [6.933, 4.547, 8.463], [9.752, 0.112, 11.307], [4.485, 0.013, 5.195], [5.562, 6.459, 11.491], [4.47, 0.942, 7.709], [5.63, 8.878, 13.775], [0.477, 1.61, 7.852], [4.698, 9.013, 7.257], [1.615, 8.083, 7.044], [3.939, 5.22, 13.051], [10.36, 5.884, 9.28], [4.222, 6.594, 6.538], [10.391, 4.324, 11.382], [8.066, 3.372, 10.705], [10.227, 4.294, 7.194], [6.672, 10.283, 8.572], [3.752, 0.359, 10.953], [6.15, 10.098, 18.479], [5.058, 1.201, 6.192], [8.524, 4.366, 13.198], [3.952, 9.093, 5.794], [10.046, 0.007, 9.713], [4.401, 7.62, 5.257], [2.312, 8.982, 5.835], [0.42, 6.954, 6.972], [2.567, 4.571, 15.151], [8.428, 6.353, 7.47], [4.278, 3.036, 9.568], [5.656, 6.439, 7.28], [10.391, 9.379, 12.19], [4.059, 3.789, 8.133], [4.912, 10.374, 13.669], [3.432, 1.797, 10.213], [7.208, 3.212, 9.354], [4.502, 2.638, 5.741], [7.608, 0.792, 7.673], [0.862, 3.185, 7.669], [8.03, 2.126, 8.544], [7.074, 7.015, 11.022], [2.242, 3.762, 17.976], [0.827, 4.914, 10.149], [9.959, 5.845, 7.711], [2.048, 3.235, 6.569], [8.178, 0.407, 11.576], [10.395, 0.1, 8.106], [6.891, 7.189, 9.42], [1.39, 3.783, 9.096], [3.802, 5.15, 5.937], [4.354, 9.846, 9.82], [4.889, 0.483, 12.15], [8.996, 0.065, 7.244], [5.884, 0.895, 14.51], [4.94, 4.974, 11.805], [0.916, 9.347, 7.845], [8.806, 4.476, 11.597], [5.801, 2.522, 9.686], [6.673, 6.26, 14.024], [6.688, 1.162, 6.357], [1.887, 5.68, 11.056], [2.917, 7.122, 7.453], [8.211, 5.873, 11.124], [3.692, 0.185, 20.645], [1.366, 3.642, 20.282], [7.493, 4.591, 17.373], [6.756, 0.302, 24.805], [1.636, 9.308, 13.208], [4.488, 6.476, 15.877], [8.686, 6.079, 23.165], [6.96, 8.385, 16.146], [8.884, 0.18, 17.386], [9.95, 4.038, 22.424], [2.792, 1.955, 15.57], [7.211, 10.312, 20.16], [7.756, 8.209, 14.064], [4.317, 7.843, 18.788], [2.258, 7.434, 19.437], [5.538, 6.512, 20.066], [0.295, 2.44, 21.615], [5.284, 5.879, 23.675], [9.126, 7.562, 21.078], [5.591, 2.392, 21.78], [6.606, 6.919, 18.324], [3.596, 9.47, 23.633], [4.117, 9.944, 18.863], [10.285, 5.987, 21.696], [7.623, 7.657, 22.459], [3.981, 2.725, 20.461], [0.639, 6.224, 14.273], [6.934, 1.931, 20.118], [6.668, 4.88, 24.649], [0.985, 0.522, 14.252], [0.388, 7.58, 22.929], [5.516, 9.921, 23.615], [0.318, 4.6, 18.545], [6.546, 8.465, 20.767], [7.43, 2.745, 22.715], [6.162, 6.222, 21.941], [6.257, 4.638, 19.954], [3.667, 5.594, 19.872], [2.008, 2.542, 22.55], [2.106, 6.452, 17.427], [2.76, 0.614, 22.377], [6.082, 7.95, 23.785], [6.681, 3.76, 14.955], [7.745, 3.63, 19.194], [3.416, 10.141, 14.204], [6.402, 0.334, 21.998], [4.642, 4.166, 22.652], [4.979, 3.812, 17.051], [3.53, 6.61, 24.177], [3.035, 4.385, 21.387], [0.762, 6.144, 19.785], [2.538, 0.022, 16.147], [8.565, 9.336, 23.076], [9.909, 0.87, 22.52], [9.161, 10.135, 20.093], [8.921, 2.466, 24.754], [10.026, 5.678, 17.093], [1.857, 5.705, 22.142], [4.476, 1.356, 23.201], [0.124, 9.85, 18.601], [9.193, 4.738, 19.976], [8.198, 0.995, 23.636], [0.907, 0.78, 17.291], [10.22, 9.256, 21.826], [8.322, 4.122, 23.85], [2.232, 9.264, 18.21], [1.129, 1.072, 20.21], [9.623, 2.864, 18.39], [2.48, 7.738, 22.933], [1.475, 9.669, 22.681], [2.519, 2.145, 19.194], [1.893, 5.509, 13.06], [3.424, 5.008, 16.904], [6.132, 4.105, 12.469], [4.585, 7.11, 13.81], [7.559, 8.139, 12.032], [6.957, 0.063, 16.435], [7.165, 2.151, 16.935], [7.672, 1.126, 13.372], [8.141, 10.044, 14.6], [4.401, 9.575, 16.621], [1.23, 3.098, 13.637], [9.713, 1.824, 16.647], [1.524, 8.806, 15.379], [10.118, 8.204, 17.63], [8.351, 6.904, 17.23], [0.462, 3.276, 16.117], [3.336, 7.801, 21.163], [5.306, 7.841, 17.033], [0.534, 7.175, 16.03], [9.1, 7.366, 15.242], [0.877, 8.742, 20.194], [2.648, 7.475, 13.129], [9.348, 1.97, 14.426]]}, "structure_after_r2SCAN": {"cell_angstrom": [10.5, 10.5, 30.0], "elements": "Si O O Si Si Si Si O O Si Si O Si O O O O O O Si O O Si O O O O Si O Si O Si O O O O O O Si O O O Si O Si O Si Si O Si O Si Si O O Si O O O O O O O Si O Si O O O O O O O O O O Hf O O O O O O Hf Hf O Hf Hf Hf Hf O Hf O O Hf Hf Hf O O O O O O Hf Hf O O O O O O O Hf O O Hf O O O O O Hf O Hf O O O O O O O Hf O Hf O Hf Hf O O O Hf O Hf Hf Sn O In O In O In O O O Sn O O In O O Sn Sn O O O O", "tags": "1110011111001010100011011001101010001010101110000111001010011011011101011112112112111111121112112111212211211121221112212111221212211211211122111111111111111111111111", "positions_angstrom": [[6.288, 3.812, 16.429], [4.121, 4.297, 10.575], [2.364, 10.24, 11.529], [3.596, 3.694, 6.585], [5.059, 10.08, 8.405], [6.924, 4.852, 13.637], [1.658, 3.304, 15.103], [10.362, 1.588, 11.861], [3.278, 1.255, 17.8], [0.129, 1.885, 13.413], [6.963, 6.134, 8.173], [6.933, 4.547, 8.463], [9.634, 0.21, 11.255], [4.485, 0.013, 5.195], [5.474, 6.537, 11.397], [4.47, 0.942, 7.709], [5.476, 9.015, 13.712], [0.477, 1.61, 7.852], [4.698, 9.013, 7.257], [1.615, 8.083, 7.044], [3.839, 5.312, 12.98], [10.338, 5.888, 9.275], [4.222, 6.594, 6.538], [10.396, 4.494, 11.424], [8.123, 3.476, 10.675], [10.227, 4.294, 7.194], [6.672, 10.283, 8.572], [3.67, 0.384, 10.885], [5.922, 10.351, 18.378], [5.058, 1.201, 6.192], [8.448, 4.511, 13.173], [3.952, 9.093, 5.794], [10.0, 0.017, 9.69], [4.401, 7.62, 5.257], [2.312, 8.982, 5.835], [0.42, 6.954, 6.972], [2.388, 4.762, 15.041], [8.428, 6.353, 7.47], [4.277, 3.048, 9.563], [5.656, 6.439, 7.28], [10.231, 9.484, 12.17], [4.059, 3.789, 8.133], [4.76, 10.504, 13.611], [3.388, 1.812, 10.129], [7.222, 3.223, 9.363], [4.502, 2.638, 5.741], [7.608, 0.792, 7.673], [0.862, 3.185, 7.669], [8.03, 2.126, 8.544], [6.991, 7.109, 10.969], [2.044, 3.962, 17.848], [0.845, 4.952, 10.126], [9.959, 5.845, 7.711], [2.048, 3.235, 6.569], [8.061, 0.549, 11.475], [10.395, 0.1, 8.106], [6.86, 7.236, 9.365], [1.39, 3.783, 9.096], [3.802, 5.15, 5.937], [4.325, 9.847, 9.805], [4.782, 0.58, 12.084], [8.996, 0.065, 7.244], [5.716, 1.054, 14.433], [4.845, 5.061, 11.743], [0.916, 9.347, 7.845], [8.789, 4.62, 11.586], [5.809, 2.558, 9.737], [6.558, 6.402, 13.943], [6.688, 1.162, 6.357], [1.921, 5.758, 10.966], [2.917, 7.122, 7.453], [8.165, 6.004, 11.115], [3.484, 0.495, 20.508], [1.173, 3.898, 20.153], [7.268, 4.85, 17.215], [6.534, 0.603, 24.683], [1.506, 9.404, 13.137], [4.297, 6.685, 15.796], [8.464, 6.379, 23.043], [6.784, 8.59, 16.044], [8.659, 0.408, 17.252], [9.728, 4.339, 22.302], [2.652, 2.132, 15.458], [6.994, 10.585, 20.045], [7.602, 8.409, 13.964], [4.095, 8.063, 18.66], [2.024, 7.66, 19.326], [5.322, 6.759, 19.952], [0.063, 2.74, 21.486], [5.062, 6.18, 23.553], [8.9, 7.842, 20.954], [5.382, 2.688, 21.665], [6.406, 7.172, 18.229], [3.375, 9.771, 23.511], [3.892, 10.161, 18.766], [10.059, 6.286, 21.6], [7.401, 7.958, 22.337], [3.792, 3.022, 20.353], [0.472, 6.432, 14.104], [6.73, 2.194, 20.005], [6.447, 5.181, 24.527], [0.862, 0.658, 14.153], [0.167, 7.88, 22.807], [5.294, 10.222, 23.493], [0.123, 4.819, 18.442], [6.318, 8.755, 20.649], [7.208, 3.046, 22.594], [5.946, 6.508, 21.818], [6.079, 4.9, 19.824], [3.446, 5.845, 19.778], [1.786, 2.842, 22.428], [1.875, 6.644, 17.319], [2.539, 0.914, 22.256], [5.86, 8.25, 23.663], [6.528, 3.887, 14.839], [7.522, 3.845, 19.04], [3.254, 10.287, 14.108], [6.18, 0.635, 21.876], [4.42, 4.466, 22.53], [4.765, 4.034, 16.902], [3.308, 6.911, 24.055], [2.794, 4.647, 21.315], [0.514, 6.391, 19.659], [2.34, 0.208, 16.033], [8.343, 9.637, 22.954], [9.687, 1.171, 22.398], [8.943, 10.405, 19.955], [8.699, 2.766, 24.632], [9.835, 5.852, 16.949], [1.635, 6.005, 22.021], [4.255, 1.657, 23.08], [-0.118, 10.032, 18.454], [8.995, 4.901, 19.841], [7.977, 1.295, 23.514], [0.676, 0.929, 17.12], [10.003, 9.56, 21.706], [8.101, 4.422, 23.728], [2.007, 9.47, 18.096], [0.944, 1.34, 20.142], [9.418, 3.086, 18.214], [2.258, 8.038, 22.811], [1.253, 9.969, 22.559], [2.352, 2.383, 19.122], [1.767, 5.629, 12.985], [3.218, 5.233, 16.808], [6.077, 4.224, 12.375], [4.477, 7.212, 13.716], [7.407, 8.29, 11.937], [6.741, 0.287, 16.336], [6.913, 2.382, 16.902], [7.498, 1.305, 13.247], [7.968, 10.24, 14.489], [4.214, 9.796, 16.517], [1.122, 3.223, 13.516], [9.544, 2.022, 16.503], [1.351, 8.951, 15.273], [9.89, 8.393, 17.493], [8.135, 7.054, 17.102], [0.298, 3.452, 15.956], [3.111, 8.096, 21.032], [5.118, 8.073, 16.927], [0.33, 7.343, 15.899], [8.916, 7.531, 15.123], [0.65, 8.987, 20.074], [2.547, 7.586, 13.051], [9.213, 2.113, 14.286]]}, "run_times": ["melt and quench of 2 cells with the learned potential PET-MAD, 64 runs (166 atoms): 2,500 to 6,075 s each on 4 vCPUs (AMD EPYC, Intel Xeon).", "r²SCAN relaxation, 127 runs (166 atoms): 131 to 1,155 s each on 16 vCPUs (AMD EPYC, Intel Xeon).", "HSE06 single point, 4 runs (166 atoms): 437 to 1,219 s each on 16 vCPUs (AMD EPYC, Intel Xeon)."]}